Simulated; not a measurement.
{"formula": "Na2CePaS4", "space_group": "P2/m", "property": "electric field gradients and quadrupole couplings", "method": {"name": "r²SCAN", "program": "dft", "known_error": "In our tests on 74 crystals, none a known magnet or with a U, 83 quadrupole couplings lay typically 10% from the measured ones, but small ones can be far off, and in four salts with nearly degenerate d orbitals Fe's Mössbauer splittings were mostly 1.6 to 3 times too large."}, "notes": ["The gradients are for atoms at rest. Vzz is the tensor's principal value of largest size. A coupling is the size of eQVzz/h, for the isotope's tabulated quadrupole moment Q (Stone, IAEA, INDC(NDS)-0833, 2021). A site's number counts its element's sites in the structure's order.", "Spin–orbit coupling is left out, which can move the gradients at and beside Ce and Pa. In our tests it moved some heavy elements' by next to nothing, and Bi's in Bi₂Se₃ by over half.", "The remaining notes are on the crystal's structure and ground state.", "Few compounds of Pa have been made, so a missing competing phase is likelier than usual.", "r²SCAN leaves the 4f electron of trivalent Ce at the Fermi level, which can make an insulator a metal. A partly filled 4f shell has several states in r²SCAN, and a calculation can end in one that is up to 0.1 eV per atom above the lowest.", "A partly filled 5f shell has several states in r²SCAN, and a calculation can end in one that is up to 0.1 eV per atom above the lowest, with another gap and another ranking of the magnetic orders.", "r²SCAN puts the filled 5f levels of protactinium too high and the empty ones too low, which can close a gap.", "r²SCAN can give a metal moments that are too large, or that the real one lacks, and can choose the wrong order."], "caution": "Some of these results are doubtful; see the notes after them.", "values": {"sites": {"Na1": {"Vzz_1e21_V_per_m2": -0.13, "asymmetry": 0.57, "Vzz_axis": "at 43° to its shortest bond (to S)", "isotope": "23Na", "quadrupole_coupling_size_MHz": 0.317, "highest_NQR_line_MHz": 0.167}, "Na2": {"Vzz_1e21_V_per_m2": 0.13, "asymmetry": 0.74, "Vzz_axis": "at 73° to its shortest bond (to S)", "isotope": "23Na", "quadrupole_coupling_size_MHz": 0.318, "highest_NQR_line_MHz": 0.173}, "Ce": {"Vzz_1e21_V_per_m2": null}, "Pa": {"Vzz_1e21_V_per_m2": null}, "S1": {"Vzz_1e21_V_per_m2": -0.56, "asymmetry": 0.79, "isotope": "33S", "quadrupole_coupling_size_MHz": 0.943, "highest_NQR_line_MHz": 0.518}, "S2": {"Vzz_1e21_V_per_m2": -0.32, "asymmetry": 0.19, "isotope": "33S", "quadrupole_coupling_size_MHz": 0.529, "highest_NQR_line_MHz": 0.266}}}, "structure": {"cell": {"a": 7.122, "b": 4.059, "c": 7.082, "beta": 109.43}, "sites": [["Na", "1a", 0, 0, 0], ["Na", "1e", 0.5, 0.5, 0], ["Ce", "1f", 0, 0.5, 0.5], ["Pa", "1g", 0.5, 0, 0.5], ["S", "2m", 0.2547, 0, 0.7378], ["S", "2n", 0.2611, 0.5, 0.2645]], "relaxed_in": "r²SCAN", "starting_structure": "a calculated one from the Alexandria database"}, "ground_state": {"method": "r²SCAN", "program": "dft", "energy_above_hull_meV_per_atom": 49, "magnetic_order": "antiferromagnetic", "kind_of_order_is_decided_in_this_method": false}, "notes_on_the_results": {"notes": ["In 10²¹ V/m², Vzz comes out as +3.96 (asymmetry 0.24) at Ce and +12.8 (asymmetry 0.13) at Pa. That isn't given as a value, since the f shell may be partly filled, and this calculation can't be relied on for which of its orbitals are filled.", "At S1 and S2, a coarser mesh of k-points may change the gradient by up to a quarter, or by 0.04 × 10²¹ V/m² where it is small.", "The gradients are those of the magnetic state, whose order, uneven filling of the orbitals or slight distortion can give a site a gradient or an asymmetry that the structure's symmetry forbids. Where it makes a site's atoms differ, the largest is given. Vzz runs from −0.56 to −0.49 at S1. An NQR line leaves out the hyperfine field of that order, which would split it.", "The remaining notes are on the crystal's structure and ground state.", "The ground state's moments on protactinium are the spins alone, without the orbital moments that spin–orbit coupling brings. The real moments on protactinium, and their order, may be quite different, or they may vanish.", "The magnetic order is undecided, since the lowest states are too close to rank with confidence.", "Spin–orbit coupling takes the ground state's density of states at the Fermi level from 0.32 to 0.39 per eV per atom."]}, "run_times": {"this_property": ["r²SCAN single point with electric field gradients, 2 runs (16 atoms, spin-polarised): 3.9 min (216 k-points) and 22 min (480 k-points) on 16 vCPUs."]}}